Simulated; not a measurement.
{"formula": "Sc8GeAs5", "space_group": "I-4", "property": "magnetic ground state among collinear orders", "method": {"name": "r²SCAN", "program": "dft", "known_error": "On metals with no moment on V to Ni or in an f shell in our tests, it told rightly whether a magnet has a net moment or is an antiferromagnet in 4 of 7, gave moments to 7 of 18 that have no magnetic order, and made weak magnets' moments several times too large. Its competing phases and elements may have used any of our builds. Put on one zero, their energies agreed within 0.13 meV per atom in nine of ten, but about one magnetic run in fifty ended in another state."}, "notes": ["The moments are spins alone, and a site's is that within a sphere whose radius is about 0.4 of its atom's shortest bond.", "A label such as Sc1 counts that element's sites, in the structure's order.", "The polarisation is averaged over about 0.1 eV."], "caution": "Some of these results are doubtful; see the notes after them.", "values": {"magnetic_order": "ferromagnetic", "kind_of_order_is_decided_in_this_method": true, "net_moment_μB_per_formula_unit": 4.74, "magnetisation_T": 0.2, "site_moments_μB": {"Sc1": 0.36, "Sc2": 0.35, "Ge": -0.06, "As1": -0.03, "As2": -0.04}, "spin_polarisation_at_fermi_level_percent": 45, "list_of_orders": [{"order": "parallel spins", "energy_meV_per_magnetic_atom": 0}, {"order": "no moments", "energy_meV_per_magnetic_atom": 14.2}]}, "structure": {"cell": {"a": 8.192, "c": 8.198}, "sites": [["Sc", "8g", 0.0687, 0.1799, 0.3043], ["Sc", "8g", 0.07, 0.3185, 0.9441], ["Ge", "2a", 0, 0, 0], ["As", "2c", 0, 0.5, 0.25], ["As", "8g", 0.124, 0.2503, 0.6242]], "relaxed_in": "r²SCAN", "starting_structure": "a calculated one from the Alexandria database"}, "ground_state": {"method": "r²SCAN", "program": "dft", "energy_above_hull_meV_per_atom": 52}, "notes_on_the_results": {"notes": ["By their coarse meshes of k-points, the list's energies can be several meV off.", "DFT often gives a metal weak moments that the real one lacks, so this one's may not be real.", "This is the lowest state found from 12 collinear starts. The list's distances and energies, per Sc, are from rougher runs with fewer k-points, on the structure relaxed from parallel spins. With the two compared states relaxed and with the full k-points, the best other state lies 13.2 meV per Sc higher.", "The minority spin has a gap of 0.51 eV, with the Fermi level within 0.05 eV of its upper edge."]}}